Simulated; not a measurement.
{"formula": "ScAl2CON", "space_group": "R-3m", "property": "band gap under pressure", "method": {"name": "r²SCAN, from cells of slightly less and more volume with the shape and atoms relaxed, at 0 K", "program": "dft", "known_error": "In our tests of r²SCAN on nine mostly stiff crystals without moments, the gap's dE/d ln V was on average 1.0 eV from the measured one and its dE/dP 7 meV per GPa, though a soft crystal's error per GPa can be many times that."}, "caution": "The crystal's structure or ground state is in some doubt; see the notes after the results.", "values": {"gap_slope_with_pressure_meV_per_GPa": 14.1, "gap_slope_with_log_volume_eV": -2.69, "least_direct_gap_slope_with_log_volume_eV": -4.05, "hydrostatic_bulk_modulus_GPa": 191}, "structure": {"cell": {"a": 3.226, "c": 44.404}, "sites": [["Sc", "3a", 0, 0, 0], ["Sc", "3b", 0, 0, 0.5], ["Al", "6c", 0, 0, 0.1172], ["Al", "6c", 0, 0, 0.2686], ["C", "6c", 0, 0, 0.1996], ["O", "6c", 0, 0, 0.3104], ["N", "6c", 0, 0, 0.0734]], "relaxed_in": "r²SCAN", "starting_structure": "a calculated one from the Materials Cloud three-dimensional crystals database, as copied in the data set Massive Atomic Diversity"}, "ground_state": {"method": "r²SCAN", "program": "dft", "energy_above_hull_meV_per_atom": 24, "band_gap_eV": 0.43, "magnetic_order": "none"}, "notes_on_the_results": {"notes": ["With 2% less and more volume (steps of 0.02 in ln V), and the shape and atoms relaxed, the pressure changes by +3.97 and −3.67 GPa, which is a bulk modulus of 191 GPa. Each 1% of volume changes a by 0.30% and c by 0.41%.", "The r²SCAN gap changes by +51 meV when squeezed and by −56 meV when stretched, so dE/d ln V is −2.69 eV and dE/dP is 14.1 meV per GPa.", "The least direct gap changes by +85 meV when squeezed and by −76 meV when stretched, so its dE/d ln V is −4.05 eV and its dE/dP is 21.2 meV per GPa.", "The remaining notes are on the crystal's structure and ground state.", "In r²SCAN, a gap as narrow as this crystal's is often half the real one, or less."]}, "run_times": {"this_property": ["r²SCAN relaxation in a fixed cell, 5 runs (12 atoms, 361 k-points): from 5 s (2 steps) to 9 s (4 steps) on 16 vCPUs (AMD EPYC), summing to 36 s.", "r²SCAN single point with band energies, 3 runs (12 atoms, bands at 40 k-points): from 9 s (200 k-points) to 15 s (196 k-points) on 4 vCPUs, summing to 35 s.", "Together these used 12 vCPU-minutes."]}}